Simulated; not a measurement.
{"series": "H₂ molecules in amorphous In–Ga–Zn oxide (In:Ga:Zn = 2:1:2)", "what_changes": "the site", "about": "These values are gathered from the members' own records, and the series may have further members that aren't given here. A pair of members is compared in the methods that have both. The methods disagree on it if two put it in opposite orders, each by more than any stated margin, and it's otherwise too close to tell if one is within that margin. Signs are counted likewise. A percentage is null where the mean size is within the margin. Agreement between methods doesn't show that they're right.", "quantities": [{"quantity": "the formation energy at charge 0, where H₂ stays whole, in eV", "methods_and_checks": ["Plane-wave PAW DFT, in periodic amorphous cells of about 72 metal atoms that a learned potential quenched and r²SCAN relaxed. r²SCAN found the structures, and the hybrids are single points there. DD-PBE0 has 1/ε∞ of exact exchange, and HISS is a double range-separated hybrid. \"HSE06, relaxed\" is no single point, but has each structure converged again in HSE06. At each charge DFT relaxed starting structures about the site, and for a full shell that stayed there a learned potential proposed more. The lowest form at the site was taken, which needn't be the lowest in the cell. Where hops were searched, it then settled, step by step, into any lower minimum that it reaches with its electrons kept, either over less than 0.2 eV or, if that minimum is no hop away, by a way no higher than its lowest hop. Values are for the settled form unless they say otherwise. Only intact H₂ was searched, and a split pair may lie lower. Its turning is treated as a harmonic vibration, which is crude in a wide void. A formation energy has the Fermi level at the conduction edge, counts O from ½O₂ and H from ½H₂ at rest, and has Kumagai and Oba's correction for a charge's images. A level (q/q′) is the Fermi level at which those charges tie. Levels are counted from the same method's conduction edge in the perfect cell, with its atoms at rest, so a negative one is in the gap and a positive one in the band. A site that has no such form, as one that traps nothing, has no value. From each method's conduction edge, 29 levels lay on average 0.57 eV higher in r²SCAN than in the RPA with G₀W₀'s edge, and 0.40 higher in HSE06 (19 and 14% of G₀W₀'s gap). DD-PBE0's and HISS's differed from the RPA's by 2 and 5% of it (root mean squares), though their gaps are 17% wider. In a larger sample r²SCAN's offset from the RPA was about 60% greater in Ga₂O₃ than in In-rich films, and HSE06's 35% (from seven and eight levels), so both probably understate a fall in levels with Ga. Shallow forms may ionise in a larger cell, and are commonest in films with little Ga. We found no measured energy of H₂ in such a film, so that is unchecked. In crystalline ZnO, r²SCAN's harmonic H–H stretch was 1.4% under the one that measured lines imply."], "members": [{"member": "cell 1, site 118", "r²SCAN": 0.27, "HSE06": 0.36, "DD-PBE0": 0.34, "HISS": 0.26, "HSE06, relaxed": 0.36}, {"member": "cell 2, site 118", "r²SCAN": 0.06, "HSE06": 0.18, "DD-PBE0": 0.17, "HISS": 0.12, "HSE06, relaxed": 0.18}, {"member": "cell 4, site 116", "r²SCAN": 0.2, "HSE06": 0.29, "DD-PBE0": 0.27, "HISS": 0.19}, {"member": "cell 5, site 91", "r²SCAN": 0.24, "HSE06": 0.36, "DD-PBE0": 0.35, "HISS": 0.31, "HSE06, relaxed": 0.36}, {"member": "cell 7, site 152", "r²SCAN": 0.05, "HSE06": 0.14, "DD-PBE0": 0.13, "HISS": 0.06, "HSE06, relaxed": 0.15}], "agreement": {"margin": 0.05, "all methods": {"on_each_member's_sign": {"agree": 4, "disagree": 0, "too_close_to_tell": 1}, "on_each_pair's_order": {"agree": 7, "disagree": 0, "too_close_to_tell": 3}}, "HSE06 against r²SCAN": {"on_each_member's_sign": {"agree": 4, "disagree": 0, "too_close_to_tell": 1}, "on_each_pair's_order": {"agree": 7, "disagree": 0, "too_close_to_tell": 3}, "mean_difference": 0.102, "mean_absolute_difference_as_percent_of_the_mean_size": 62.2, "mean_absolute_difference_in_changes_between_members_as_percent_of_their_mean_size": 14.5}, "DD-PBE0 against r²SCAN": {"on_each_member's_sign": {"agree": 4, "disagree": 0, "too_close_to_tell": 1}, "on_each_pair's_order": {"agree": 7, "disagree": 0, "too_close_to_tell": 3}, "mean_difference": 0.088, "mean_absolute_difference_as_percent_of_the_mean_size": 53.7, "mean_absolute_difference_in_changes_between_members_as_percent_of_their_mean_size": 19.4}, "HISS against r²SCAN": {"on_each_member's_sign": {"agree": 4, "disagree": 0, "too_close_to_tell": 1}, "on_each_pair's_order": {"agree": 7, "disagree": 0, "too_close_to_tell": 3}, "mean_difference": 0.024, "mean_absolute_difference_as_percent_of_the_mean_size": 19.5, "mean_absolute_difference_in_changes_between_members_as_percent_of_their_mean_size": 37.1}, "HSE06, relaxed against r²SCAN": {"on_each_member's_sign": {"agree": 3, "disagree": 0, "too_close_to_tell": 1}, "on_each_pair's_order": {"agree": 4, "disagree": 0, "too_close_to_tell": 2}, "mean_difference": 0.107, "mean_absolute_difference_as_percent_of_the_mean_size": 69.4, "mean_absolute_difference_in_changes_between_members_as_percent_of_their_mean_size": 13.1}}}, {"quantity": "the barrier of the lowest hop found at charge 0 (from H₂ to one H on metal and a hydroxyl), in eV", "methods_and_checks": ["Plane-wave PAW DFT, in periodic amorphous cells of about 72 metal atoms that a learned potential quenched and r²SCAN relaxed. r²SCAN found the structures, and the hybrids are single points there. DD-PBE0 has 1/ε∞ of exact exchange, and HISS is a double range-separated hybrid. \"HSE06, relaxed\" is no single point, but has each structure converged again in HSE06. At each charge DFT relaxed starting structures about the site, and for a full shell that stayed there a learned potential proposed more. The lowest form at the site was taken, which needn't be the lowest in the cell. Where hops were searched, it then settled, step by step, into any lower minimum that it reaches with its electrons kept, either over less than 0.2 eV or, if that minimum is no hop away, by a way no higher than its lowest hop. Values are for the settled form unless they say otherwise. Only intact H₂ was searched, and a split pair may lie lower. Its turning is treated as a harmonic vibration, which is crude in a wide void. A hop moves an O or H by over 1.5 Å to another site, or changes what an H is bonded to. It keeps any trapped electrons at every minimum and saddle on its way, and in r²SCAN has a barrier back of at least 0.15 eV. Its barrier is r²SCAN's highest saddle over the start, with no zero-point energy or correction for images. Where it has several, those within 0.1 eV of that one were tested too, and some lower ones, as where its prefactor is large. Its rate adds the waiting time over any of them that lengthens the wait by a quarter or more in some method. An untested one may still be the slowest. A rate is along that one way, and counts no time in any minimum but the start. A hop's end may fall further. A single hop may be undone, so these aren't the activation energies of diffusion. A hop is a site's lowest of its sort in r²SCAN, even where the defect would sooner ionise. A site has no value where none of that sort was converged, and may have none where its search suggests a lower one, so those that have one needn't be typical. Nor has it one in a method in which the hop is shallow, with a filled level at its start or a counted saddle over the conduction edge or within 0.3 eV of it. Against the RPA at the same structures, 36 barriers of defects with H were on average 12% lower in r²SCAN, and 7 to 8% in HSE06 and DD-PBE0, while HISS's scattered by 12%. For 24 of bare vacancies, the root mean square difference was 5% in HSE06 and DD-PBE0, 10% in r²SCAN and 14% in HISS. Converged again in cells eight times as large, in r²SCAN at the lower cutoff, 61 barriers moved by 0.10 eV (root mean square; 12% of their mean), and most where the defect rearranges the film widely. Nine more had saddles whose filled level lay over r²SCAN's conduction edge or within 0.3 eV of it, and at least four of those ionised. Even with their electrons kept at the defect, the nine fell by 25% on average (17% in HSE06 at those structures), and two by over 75%. We found no measured barrier or rate that is known to be this defect's, so these values are unchecked. Models of films' anneals and transistors' drift that were built on like calculations have missed their tests against measurements."], "members": [{"member": "cell 1, site 118", "r²SCAN": 0.37, "HSE06": 0.33, "DD-PBE0": 0.35, "HISS": 0.44, "HSE06, relaxed": 0.33}, {"member": "cell 2, site 118", "r²SCAN": 0.43, "HSE06": 0.44, "DD-PBE0": 0.46, "HISS": 0.6, "HSE06, relaxed": 0.41}, {"member": "cell 4, site 116", "r²SCAN": 0.36, "HSE06": 0.41, "DD-PBE0": 0.43, "HISS": 0.56}, {"member": "cell 5, site 91", "r²SCAN": 0.43, "HSE06": 0.41, "DD-PBE0": 0.42, "HISS": 0.5, "HSE06, relaxed": 0.41}, {"member": "cell 7, site 152", "r²SCAN": 0.41, "HSE06": 0.43, "DD-PBE0": 0.44, "HISS": 0.54, "HSE06, relaxed": 0.43}], "agreement": {"margin": 0.05, "all methods": {"on_each_member's_sign": {"agree": 5, "disagree": 0}, "on_each_pair's_order": {"agree": 2, "disagree": 1, "too_close_to_tell": 7}}, "HSE06 against r²SCAN": {"on_each_member's_sign": {"agree": 5, "disagree": 0}, "on_each_pair's_order": {"agree": 2, "disagree": 0, "too_close_to_tell": 8}, "mean_difference": 0.004, "mean_absolute_difference_as_percent_of_the_mean_size": 7.0, "mean_absolute_difference_in_changes_between_members_as_percent_of_their_mean_size": null}, "DD-PBE0 against r²SCAN": {"on_each_member's_sign": {"agree": 5, "disagree": 0}, "on_each_pair's_order": {"agree": 2, "disagree": 0, "too_close_to_tell": 8}, "mean_difference": 0.02, "mean_absolute_difference_as_percent_of_the_mean_size": 8.0, "mean_absolute_difference_in_changes_between_members_as_percent_of_their_mean_size": null}, "HISS against r²SCAN": {"on_each_member's_sign": {"agree": 5, "disagree": 0}, "on_each_pair's_order": {"agree": 2, "disagree": 1, "too_close_to_tell": 7}, "mean_difference": 0.128, "mean_absolute_difference_as_percent_of_the_mean_size": 32.0, "mean_absolute_difference_in_changes_between_members_as_percent_of_their_mean_size": null}, "HSE06, relaxed against r²SCAN": {"on_each_member's_sign": {"agree": 4, "disagree": 0}, "on_each_pair's_order": {"agree": 2, "disagree": 0, "too_close_to_tell": 4}, "mean_difference": -0.015, "mean_absolute_difference_as_percent_of_the_mean_size": 6.1, "mean_absolute_difference_in_changes_between_members_as_percent_of_their_mean_size": null}}}, {"quantity": "the barrier of the lowest hop found at charge 0 (H₂ moves to another place), in eV", "methods_and_checks": ["Plane-wave PAW DFT, in periodic amorphous cells of about 72 metal atoms that a learned potential quenched and r²SCAN relaxed. r²SCAN found the structures, and the hybrids are single points there. DD-PBE0 has 1/ε∞ of exact exchange, and HISS is a double range-separated hybrid. \"HSE06, relaxed\" is no single point, but has each structure converged again in HSE06. At each charge DFT relaxed starting structures about the site, and for a full shell that stayed there a learned potential proposed more. The lowest form at the site was taken, which needn't be the lowest in the cell. Where hops were searched, it then settled, step by step, into any lower minimum that it reaches with its electrons kept, either over less than 0.2 eV or, if that minimum is no hop away, by a way no higher than its lowest hop. Values are for the settled form unless they say otherwise. Only intact H₂ was searched, and a split pair may lie lower. Its turning is treated as a harmonic vibration, which is crude in a wide void. A hop moves an O or H by over 1.5 Å to another site, or changes what an H is bonded to. It keeps any trapped electrons at every minimum and saddle on its way, and in r²SCAN has a barrier back of at least 0.15 eV. Its barrier is r²SCAN's highest saddle over the start, with no zero-point energy or correction for images. Where it has several, those within 0.1 eV of that one were tested too, and some lower ones, as where its prefactor is large. Its rate adds the waiting time over any of them that lengthens the wait by a quarter or more in some method. An untested one may still be the slowest. A rate is along that one way, and counts no time in any minimum but the start. A hop's end may fall further. A single hop may be undone, so these aren't the activation energies of diffusion. A hop is a site's lowest of its sort in r²SCAN, even where the defect would sooner ionise. A site has no value where none of that sort was converged, and may have none where its search suggests a lower one, so those that have one needn't be typical. Nor has it one in a method in which the hop is shallow, with a filled level at its start or a counted saddle over the conduction edge or within 0.3 eV of it. Against the RPA at the same structures, 36 barriers of defects with H were on average 12% lower in r²SCAN, and 7 to 8% in HSE06 and DD-PBE0, while HISS's scattered by 12%. For 24 of bare vacancies, the root mean square difference was 5% in HSE06 and DD-PBE0, 10% in r²SCAN and 14% in HISS. Converged again in cells eight times as large, in r²SCAN at the lower cutoff, 61 barriers moved by 0.10 eV (root mean square; 12% of their mean), and most where the defect rearranges the film widely. Nine more had saddles whose filled level lay over r²SCAN's conduction edge or within 0.3 eV of it, and at least four of those ionised. Even with their electrons kept at the defect, the nine fell by 25% on average (17% in HSE06 at those structures), and two by over 75%. We found no measured barrier or rate that is known to be this defect's, so these values are unchecked. Models of films' anneals and transistors' drift that were built on like calculations have missed their tests against measurements."], "members": [{"member": "cell 1, site 118", "r²SCAN": 0.69, "HSE06": 0.74, "DD-PBE0": 0.75, "HISS": 0.8, "HSE06, relaxed": 0.74}, {"member": "cell 2, site 118", "r²SCAN": 0.38, "HSE06": 0.36, "DD-PBE0": 0.36, "HISS": 0.35, "HSE06, relaxed": 0.36}, {"member": "cell 4, site 116", "r²SCAN": 1.19, "HSE06": 1.17, "DD-PBE0": 1.18, "HISS": 1.32}, {"member": "cell 5, site 91", "r²SCAN": 1.05, "HSE06": 1.04, "DD-PBE0": 1.05, "HISS": 1.1, "HSE06, relaxed": 1.04}, {"member": "cell 7, site 152", "r²SCAN": 0.79, "HSE06": 0.77, "DD-PBE0": 0.76, "HISS": 0.75, "HSE06, relaxed": 0.77}], "agreement": {"margin": 0.05, "all methods": {"on_each_member's_sign": {"agree": 5, "disagree": 0}, "on_each_pair's_order": {"agree": 9, "disagree": 0, "too_close_to_tell": 1}}, "HSE06 against r²SCAN": {"on_each_member's_sign": {"agree": 5, "disagree": 0}, "on_each_pair's_order": {"agree": 9, "disagree": 0, "too_close_to_tell": 1}, "mean_difference": -0.004, "mean_absolute_difference_as_percent_of_the_mean_size": 2.9, "mean_absolute_difference_in_changes_between_members_as_percent_of_their_mean_size": 7.6}, "DD-PBE0 against r²SCAN": {"on_each_member's_sign": {"agree": 5, "disagree": 0}, "on_each_pair's_order": {"agree": 9, "disagree": 0, "too_close_to_tell": 1}, "mean_difference": 0.0, "mean_absolute_difference_as_percent_of_the_mean_size": 2.9, "mean_absolute_difference_in_changes_between_members_as_percent_of_their_mean_size": 10.1}, "HISS against r²SCAN": {"on_each_member's_sign": {"agree": 5, "disagree": 0}, "on_each_pair's_order": {"agree": 9, "disagree": 0, "too_close_to_tell": 1}, "mean_difference": 0.044, "mean_absolute_difference_as_percent_of_the_mean_size": 8.8, "mean_absolute_difference_in_changes_between_members_as_percent_of_their_mean_size": 24.2}, "HSE06, relaxed against r²SCAN": {"on_each_member's_sign": {"agree": 4, "disagree": 0}, "on_each_pair's_order": {"agree": 5, "disagree": 0, "too_close_to_tell": 1}, "mean_difference": 0.0, "mean_absolute_difference_as_percent_of_the_mean_size": 3.4, "mean_absolute_difference_in_changes_between_members_as_percent_of_their_mean_size": 10.4}}}, {"quantity": "the formation energy at charge 0, where H₂ splits as it settles, in eV", "methods_and_checks": ["Plane-wave PAW DFT, in periodic amorphous cells of about 72 metal atoms that a learned potential quenched and r²SCAN relaxed. r²SCAN found the structures, and the hybrids are single points there. DD-PBE0 has 1/ε∞ of exact exchange, and HISS is a double range-separated hybrid. \"HSE06, relaxed\" is no single point, but has each structure converged again in HSE06. At each charge DFT relaxed starting structures about the site, and for a full shell that stayed there a learned potential proposed more. The lowest form at the site was taken, which needn't be the lowest in the cell. Where hops were searched, it then settled, step by step, into any lower minimum that it reaches with its electrons kept, either over less than 0.2 eV or, if that minimum is no hop away, by a way no higher than its lowest hop. Values are for the settled form unless they say otherwise. Only intact H₂ was searched, and a split pair may lie lower. Its turning is treated as a harmonic vibration, which is crude in a wide void. A formation energy has the Fermi level at the conduction edge, counts O from ½O₂ and H from ½H₂ at rest, and has Kumagai and Oba's correction for a charge's images. A level (q/q′) is the Fermi level at which those charges tie. Levels are counted from the same method's conduction edge in the perfect cell, with its atoms at rest, so a negative one is in the gap and a positive one in the band. A site that has no such form, as one that traps nothing, has no value. From each method's conduction edge, 29 levels lay on average 0.57 eV higher in r²SCAN than in the RPA with G₀W₀'s edge, and 0.40 higher in HSE06 (19 and 14% of G₀W₀'s gap). DD-PBE0's and HISS's differed from the RPA's by 2 and 5% of it (root mean squares), though their gaps are 17% wider. In a larger sample r²SCAN's offset from the RPA was about 60% greater in Ga₂O₃ than in In-rich films, and HSE06's 35% (from seven and eight levels), so both probably understate a fall in levels with Ga. Shallow forms may ionise in a larger cell, and are commonest in films with little Ga. We found no measured energy of H₂ in such a film, so that is unchecked. In crystalline ZnO, r²SCAN's harmonic H–H stretch was 1.4% under the one that measured lines imply."], "members": [{"member": "cell 3, site 156", "r²SCAN": 0.2, "HSE06": 0.25, "DD-PBE0": 0.24, "HISS": 0.26, "HSE06, relaxed": 0.24}, {"member": "cell 6, site 149", "r²SCAN": -0.4, "HSE06": -0.32, "DD-PBE0": -0.33, "HISS": -0.33, "HSE06, relaxed": -0.33}], "agreement": {"margin": 0.05, "all methods": {"on_each_member's_sign": {"agree": 2, "disagree": 0}, "on_each_pair's_order": {"agree": 1, "disagree": 0}}, "HSE06 against r²SCAN": {"on_each_member's_sign": {"agree": 2, "disagree": 0}, "on_each_pair's_order": {"agree": 1, "disagree": 0}, "mean_difference": 0.065, "mean_absolute_difference_as_percent_of_the_mean_size": 21.7, "mean_absolute_difference_in_changes_between_members_as_percent_of_their_mean_size": 5.0}, "DD-PBE0 against r²SCAN": {"on_each_member's_sign": {"agree": 2, "disagree": 0}, "on_each_pair's_order": {"agree": 1, "disagree": 0}, "mean_difference": 0.055, "mean_absolute_difference_as_percent_of_the_mean_size": 18.3, "mean_absolute_difference_in_changes_between_members_as_percent_of_their_mean_size": 5.0}, "HISS against r²SCAN": {"on_each_member's_sign": {"agree": 2, "disagree": 0}, "on_each_pair's_order": {"agree": 1, "disagree": 0}, "mean_difference": 0.065, "mean_absolute_difference_as_percent_of_the_mean_size": 21.7, "mean_absolute_difference_in_changes_between_members_as_percent_of_their_mean_size": 1.7}, "HSE06, relaxed against r²SCAN": {"on_each_member's_sign": {"agree": 2, "disagree": 0}, "on_each_pair's_order": {"agree": 1, "disagree": 0}, "mean_difference": 0.055, "mean_absolute_difference_as_percent_of_the_mean_size": 18.3, "mean_absolute_difference_in_changes_between_members_as_percent_of_their_mean_size": 5.0}}}, {"quantity": "the barrier of the lowest hop found at charge 0 (from one H on metal and a hydroxyl to H₂), in eV", "methods_and_checks": ["Plane-wave PAW DFT, in periodic amorphous cells of about 72 metal atoms that a learned potential quenched and r²SCAN relaxed. r²SCAN found the structures, and the hybrids are single points there. DD-PBE0 has 1/ε∞ of exact exchange, and HISS is a double range-separated hybrid. \"HSE06, relaxed\" is no single point, but has each structure converged again in HSE06. At each charge DFT relaxed starting structures about the site, and for a full shell that stayed there a learned potential proposed more. The lowest form at the site was taken, which needn't be the lowest in the cell. Where hops were searched, it then settled, step by step, into any lower minimum that it reaches with its electrons kept, either over less than 0.2 eV or, if that minimum is no hop away, by a way no higher than its lowest hop. Values are for the settled form unless they say otherwise. Only intact H₂ was searched, and a split pair may lie lower. Its turning is treated as a harmonic vibration, which is crude in a wide void. A hop moves an O or H by over 1.5 Å to another site, or changes what an H is bonded to. It keeps any trapped electrons at every minimum and saddle on its way, and in r²SCAN has a barrier back of at least 0.15 eV. Its barrier is r²SCAN's highest saddle over the start, with no zero-point energy or correction for images. Where it has several, those within 0.1 eV of that one were tested too, and some lower ones, as where its prefactor is large. Its rate adds the waiting time over any of them that lengthens the wait by a quarter or more in some method. An untested one may still be the slowest. A rate is along that one way, and counts no time in any minimum but the start. A hop's end may fall further. A single hop may be undone, so these aren't the activation energies of diffusion. A hop is a site's lowest of its sort in r²SCAN, even where the defect would sooner ionise. A site has no value where none of that sort was converged, and may have none where its search suggests a lower one, so those that have one needn't be typical. Nor has it one in a method in which the hop is shallow, with a filled level at its start or a counted saddle over the conduction edge or within 0.3 eV of it. Against the RPA at the same structures, 36 barriers of defects with H were on average 12% lower in r²SCAN, and 7 to 8% in HSE06 and DD-PBE0, while HISS's scattered by 12%. For 24 of bare vacancies, the root mean square difference was 5% in HSE06 and DD-PBE0, 10% in r²SCAN and 14% in HISS. Converged again in cells eight times as large, in r²SCAN at the lower cutoff, 61 barriers moved by 0.10 eV (root mean square; 12% of their mean), and most where the defect rearranges the film widely. Nine more had saddles whose filled level lay over r²SCAN's conduction edge or within 0.3 eV of it, and at least four of those ionised. Even with their electrons kept at the defect, the nine fell by 25% on average (17% in HSE06 at those structures), and two by over 75%. We found no measured barrier or rate that is known to be this defect's, so these values are unchecked. Models of films' anneals and transistors' drift that were built on like calculations have missed their tests against measurements."], "members": [{"member": "cell 3, site 156", "r²SCAN": 0.39, "HSE06": 0.5, "DD-PBE0": 0.5, "HISS": 0.39, "HSE06, relaxed": 0.51}, {"member": "cell 6, site 149", "r²SCAN": 1.24, "HSE06": 1.26, "DD-PBE0": 1.25, "HISS": 1.21, "HSE06, relaxed": 1.27}], "agreement": {"margin": 0.05, "all methods": {"on_each_member's_sign": {"agree": 2, "disagree": 0}, "on_each_pair's_order": {"agree": 1, "disagree": 0}}, "HSE06 against r²SCAN": {"on_each_member's_sign": {"agree": 2, "disagree": 0}, "on_each_pair's_order": {"agree": 1, "disagree": 0}, "mean_difference": 0.065, "mean_absolute_difference_as_percent_of_the_mean_size": 8.0, "mean_absolute_difference_in_changes_between_members_as_percent_of_their_mean_size": 10.6}, "DD-PBE0 against r²SCAN": {"on_each_member's_sign": {"agree": 2, "disagree": 0}, "on_each_pair's_order": {"agree": 1, "disagree": 0}, "mean_difference": 0.06, "mean_absolute_difference_as_percent_of_the_mean_size": 7.4, "mean_absolute_difference_in_changes_between_members_as_percent_of_their_mean_size": 11.8}, "HISS against r²SCAN": {"on_each_member's_sign": {"agree": 2, "disagree": 0}, "on_each_pair's_order": {"agree": 1, "disagree": 0}, "mean_difference": -0.015, "mean_absolute_difference_as_percent_of_the_mean_size": 1.8, "mean_absolute_difference_in_changes_between_members_as_percent_of_their_mean_size": 3.5}, "HSE06, relaxed against r²SCAN": {"on_each_member's_sign": {"agree": 2, "disagree": 0}, "on_each_pair's_order": {"agree": 1, "disagree": 0}, "mean_difference": 0.075, "mean_absolute_difference_as_percent_of_the_mean_size": 9.2, "mean_absolute_difference_in_changes_between_members_as_percent_of_their_mean_size": 10.6}}}, {"quantity": "the barrier of the lowest hop found at charge 0 (the proton moves to another O), in eV", "methods_and_checks": ["Plane-wave PAW DFT, in periodic amorphous cells of about 72 metal atoms that a learned potential quenched and r²SCAN relaxed. r²SCAN found the structures, and the hybrids are single points there. DD-PBE0 has 1/ε∞ of exact exchange, and HISS is a double range-separated hybrid. \"HSE06, relaxed\" is no single point, but has each structure converged again in HSE06. At each charge DFT relaxed starting structures about the site, and for a full shell that stayed there a learned potential proposed more. The lowest form at the site was taken, which needn't be the lowest in the cell. Where hops were searched, it then settled, step by step, into any lower minimum that it reaches with its electrons kept, either over less than 0.2 eV or, if that minimum is no hop away, by a way no higher than its lowest hop. Values are for the settled form unless they say otherwise. Only intact H₂ was searched, and a split pair may lie lower. Its turning is treated as a harmonic vibration, which is crude in a wide void. A hop moves an O or H by over 1.5 Å to another site, or changes what an H is bonded to. It keeps any trapped electrons at every minimum and saddle on its way, and in r²SCAN has a barrier back of at least 0.15 eV. Its barrier is r²SCAN's highest saddle over the start, with no zero-point energy or correction for images. Where it has several, those within 0.1 eV of that one were tested too, and some lower ones, as where its prefactor is large. Its rate adds the waiting time over any of them that lengthens the wait by a quarter or more in some method. An untested one may still be the slowest. A rate is along that one way, and counts no time in any minimum but the start. A hop's end may fall further. A single hop may be undone, so these aren't the activation energies of diffusion. A hop is a site's lowest of its sort in r²SCAN, even where the defect would sooner ionise. A site has no value where none of that sort was converged, and may have none where its search suggests a lower one, so those that have one needn't be typical. Nor has it one in a method in which the hop is shallow, with a filled level at its start or a counted saddle over the conduction edge or within 0.3 eV of it. Against the RPA at the same structures, 36 barriers of defects with H were on average 12% lower in r²SCAN, and 7 to 8% in HSE06 and DD-PBE0, while HISS's scattered by 12%. For 24 of bare vacancies, the root mean square difference was 5% in HSE06 and DD-PBE0, 10% in r²SCAN and 14% in HISS. Converged again in cells eight times as large, in r²SCAN at the lower cutoff, 61 barriers moved by 0.10 eV (root mean square; 12% of their mean), and most where the defect rearranges the film widely. Nine more had saddles whose filled level lay over r²SCAN's conduction edge or within 0.3 eV of it, and at least four of those ionised. Even with their electrons kept at the defect, the nine fell by 25% on average (17% in HSE06 at those structures), and two by over 75%. We found no measured barrier or rate that is known to be this defect's, so these values are unchecked. Models of films' anneals and transistors' drift that were built on like calculations have missed their tests against measurements."], "members": [{"member": "cell 3, site 156", "r²SCAN": 0.75, "HSE06": 0.84, "DD-PBE0": 0.86, "HISS": 0.94, "HSE06, relaxed": 0.85}, {"member": "cell 6, site 149", "r²SCAN": 0.64, "HSE06": 0.65, "DD-PBE0": 0.65, "HISS": 0.63, "HSE06, relaxed": 0.66}], "agreement": {"margin": 0.05, "all methods": {"on_each_member's_sign": {"agree": 2, "disagree": 0}, "on_each_pair's_order": {"agree": 1, "disagree": 0}}, "HSE06 against r²SCAN": {"on_each_member's_sign": {"agree": 2, "disagree": 0}, "on_each_pair's_order": {"agree": 1, "disagree": 0}, "mean_difference": 0.05, "mean_absolute_difference_as_percent_of_the_mean_size": 7.2, "mean_absolute_difference_in_changes_between_members_as_percent_of_their_mean_size": 72.7}, "DD-PBE0 against r²SCAN": {"on_each_member's_sign": {"agree": 2, "disagree": 0}, "on_each_pair's_order": {"agree": 1, "disagree": 0}, "mean_difference": 0.06, "mean_absolute_difference_as_percent_of_the_mean_size": 8.6, "mean_absolute_difference_in_changes_between_members_as_percent_of_their_mean_size": 90.9}, "HISS against r²SCAN": {"on_each_member's_sign": {"agree": 2, "disagree": 0}, "on_each_pair's_order": {"agree": 1, "disagree": 0}, "mean_difference": 0.09, "mean_absolute_difference_as_percent_of_the_mean_size": 14.4, "mean_absolute_difference_in_changes_between_members_as_percent_of_their_mean_size": 181.8}, "HSE06, relaxed against r²SCAN": {"on_each_member's_sign": {"agree": 2, "disagree": 0}, "on_each_pair's_order": {"agree": 1, "disagree": 0}, "mean_difference": 0.06, "mean_absolute_difference_as_percent_of_the_mean_size": 8.6, "mean_absolute_difference_in_changes_between_members_as_percent_of_their_mean_size": 72.7}}}]}